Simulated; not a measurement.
{"material": "Hf0.25Zr0.75O2 with Ge on 6.25% of the cation sites, stress-free", "series": ["Fluorite oxides with 2 Ge on cation sites, in a cell of 32 formula units, stress-free: the host changes", "Hf0.25Zr0.75O2 with 2 X on cation sites, in a cell of 32 formula units, stress-free: the element X changes", "Hf0.25Zr0.75O2 with n Ge on cation sites, in a cell of 32 formula units, stress-free: the number n changes"], "method": "Plane-wave PAW DFT in our DFT code, with static nuclei, in a neutral periodic cell of 32 formula units, Zr23Hf7Ge2O64. Structures were searched with the learned potential PET-MAD, which also proposed the steps, and relaxed on r²SCAN+rVV10's forces at the k-point (¼, ¼, ¼). Values in r²SCAN, PBEsol and LDA are each relaxed again in that functional, on its own lattice, and HSE06's are single points on the r²SCAN+rVV10 structures. Energies, gaps and charges are taken on four k-points that include Γ, after a search for lower electronic states, which also tries spin in the main method, and in the others if the gap is narrow. A gap is between the last filled and the first empty level there, a defect's included. The smooth cutoff is centred at 570 eV, or 510 eV in HSE06. The cell's edges are free and its angles held, but for the monoclinic phase's own. The polar phase's long axis is a, its polar and spacer layers alternate along b, and its polar axis is c. Space groups are those of the pure oxides. Each phase was tested for a plateau by relaxing its atoms further, towards 0.001 eV/Å, and then its cell if they moved, and any fall of over 0.5 meV per formula unit was kept. The cations are in one fixed quasi-random arrangement. Coordinations are Hoppe's effective ones, with their weighted bond lengths. The search for the tetragonal phase leans against forms in which Hf and Zr lose their eighth bond, and of two searches for a sevenfold phase, one that keeps it whole is preferred to one that half collapses. Two cells' levels are lined up by the mean electrostatic potential at their O atoms. There is no vibrational, surface or interface energy.", "known_errors": ["The checks against measurements give mean differences, for r²SCAN+rVV10 unless another method is named. Our marks were set beforehand. A value's is in brackets, and changes between compositions or stresses have to be within 50% of their size, with 80% going the right way.", "The polar phase's lattice constants, against measured ones of HfO2 with Ce, Y or Zr and of ZrO2: 0.6% off on 16 values (mark 1%). This met our marks.", "The HSE06 gap, against a film of Hf0.5Zr0.5O2: 6% too high on 1 value (mark 10%). This met our marks.", "The tetragonal phase's energy over the monoclinic's at 0 K, against the heats of that change in hot HfO2 and ZrO2: 28% too high on 2 values (mark 30%); the change is 98% off. This missed our marks.", "Whether the dopants with which one lab found a high remanent polarisation (Y, La, Sr, Ba, Nd, Sm and Er) favour polar over monoclinic HfO2, at 6.25%, more than those with a low one (Al, Ga, In, Mg, Co and Ni): 42 of 42 pairs go the right way. This met our marks. The order within either group wasn't tested.", "Which way HfO2's phases move with more Y, Sr, Ba, Mg or Ce, against experiment: 5 of 6 go the right way. This met our marks. The wrong one is Mg's.", "Other dopants weren't checked, nor the effects of vacancies or strain.", "VASP's r²SCAN+rVV10 differs by 6% on 23 energies (of 36 meV per formula unit on average).", "In undoped crystals, on 33 energies (of 47 meV per formula unit on average), the differences from the RPA are 6% for r²SCAN+rVV10, 33% for r²SCAN, 13% for PBEsol, 35% for LDA and 50% for HSE06.", "A doped cell's stress-free phases are searched twice, the second time harder. So a lower form may remain.", "Another quasi-random arrangement of the dopants changed 84 energies between phases by 24% on average, and 28 meV per formula unit at most."], "energy_over_the_polar_phase_meV_per_formula_unit": {"monoclinic (P2₁/c)": {"r²SCAN+rVV10": -30.9, "r²SCAN": -45.4, "PBEsol": -48.4, "LDA": -37.5, "HSE06": -58.4, "methods_agree_on_the_sign": "yes"}, "antipolar orthorhombic (Pbca)": {"r²SCAN+rVV10": 12.4, "r²SCAN": 20.7, "PBEsol": 11.5, "LDA": 5.7, "HSE06": 25.0, "methods_agree_on_the_sign": "yes"}, "tetragonal (P4₂/nmc)": {"r²SCAN+rVV10": -8.6, "r²SCAN": -4.6, "PBEsol": -5.2, "LDA": -19.7, "HSE06": -5.7, "methods_agree_on_the_sign": "yes"}}, "lowest_of_these": {"r²SCAN+rVV10": "monoclinic", "r²SCAN": "monoclinic", "PBEsol": "monoclinic", "LDA": "monoclinic", "HSE06": "monoclinic"}, "r²SCAN+rVV10_over_the_polar_phase_in_two_other_quasi_random_arrangements_searched_once_meV_per_formula_unit": [{"monoclinic": -32.8, "antipolar": 14.6, "tetragonal": 13.4}, {"monoclinic": -27.0, "antipolar": 10.3, "tetragonal": -16.6}], "changes": {"from": "Hf0.25Zr0.75O2, stress-free", "the monoclinic (P2₁/c) phase's energy over the polar phase's, in meV per formula unit": {"r²SCAN+rVV10": 5.5, "r²SCAN": 7.5, "PBEsol": 6.1, "LDA": 4.2, "HSE06": 5.5, "methods_agree_on_the_sign": "yes"}, "the antipolar orthorhombic (Pbca) phase's energy over the polar phase's, in meV per formula unit": {"r²SCAN+rVV10": 27.7, "r²SCAN": 32.2, "PBEsol": 24.1, "LDA": 20.2, "HSE06": 34.0, "methods_agree_on_the_sign": "yes"}, "the tetragonal (P4₂/nmc) phase's energy over the polar phase's, in meV per formula unit": {"r²SCAN+rVV10": -48.9, "r²SCAN": -47.9, "PBEsol": -43.4, "LDA": -44.3, "HSE06": -48.5, "methods_agree_on_the_sign": "yes"}, "the polar phase's gap, in eV": {"r²SCAN+rVV10": -0.15, "r²SCAN": -0.11, "PBEsol": -0.26, "LDA": -0.27, "HSE06": -0.14, "methods_agree_on_the_sign": "yes"}, "the polar phase's last filled and first empty levels, in eV": {"HSE06": [0.01, -0.13]}}, "phases": {"polar orthorhombic (Pca2₁)": {"search": "PET-MAD relaxed 51 starts, of which 51 kept this phase, and r²SCAN+rVV10 refined 2.", "r²SCAN+rVV10": {"a_b_c_A": [5.288, 5.03, 5.061], "volume_per_cation_site_A3": 33.65, "by_element": {"Ge": {"coordination": 5.5, "bond_A": 1.914, "bader_charge_e": 2.52}, "Zr": {"coordination": 6.5, "bond_A": 2.136, "bader_charge_e": 2.69}, "Hf": {"coordination": 6.5, "bond_A": 2.119, "bader_charge_e": 2.73}, "O": {"coordination": 3.2, "bond_A": 2.112, "bader_charge_e": -1.34}}, "mean_anion_shifts_from_fluorite_A": {"tetragonal_along_a": 0.385, "polar_along_c": 0.236, "antipolar_along_c": 0.262}, "rms_shift_from_the_pure_phase_A": 0.14}, "r²SCAN": {"a_b_c_A": [5.311, 5.041, 5.074]}, "PBEsol": {"a_b_c_A": [5.274, 5.024, 5.053]}, "LDA": {"a_b_c_A": [5.222, 4.988, 5.013]}, "gap_eV": {"r²SCAN+rVV10": 4.34, "r²SCAN": 4.37, "PBEsol": 3.69, "LDA": 3.7, "HSE06": 5.48}}, "monoclinic (P2₁/c)": {"search": "PET-MAD relaxed 51 starts, of which 51 kept this phase, and r²SCAN+rVV10 refined 2.", "r²SCAN+rVV10": {"a_b_c_A": [5.34, 5.116, 5.143], "angles_deg": [90.0, 90.0, 98.8], "volume_per_cation_site_A3": 34.72, "by_element": {"Ge": {"coordination": 5.6, "bond_A": 1.922, "bader_charge_e": 2.52}, "Zr": {"coordination": 6.5, "bond_A": 2.13, "bader_charge_e": 2.68}, "Hf": {"coordination": 6.6, "bond_A": 2.124, "bader_charge_e": 2.72}, "O": {"coordination": 3.3, "bond_A": 2.114, "bader_charge_e": -1.34}}}, "r²SCAN": {"a_b_c_A": [5.358, 5.13, 5.152], "angles_deg": [90.0, 90.0, 98.8]}, "PBEsol": {"a_b_c_A": [5.319, 5.107, 5.151], "angles_deg": [90.0, 90.0, 99.1]}, "LDA": {"a_b_c_A": [5.265, 5.065, 5.12], "angles_deg": [90.0, 90.0, 99.0]}, "gap_eV": {"r²SCAN+rVV10": 4.11, "r²SCAN": 4.14, "PBEsol": 3.45, "LDA": 3.44, "HSE06": 5.21}, "last_filled_and_first_empty_levels'_shifts_from_the_polar_phase_eV": {"HSE06": [0.03, -0.24]}}, "antipolar orthorhombic (Pbca)": {"search": "PET-MAD relaxed 51 starts, of which 51 kept this phase, and r²SCAN+rVV10 refined 3.", "r²SCAN+rVV10": {"a_b_c_A": [5.219, 5.016, 5.06], "volume_per_cation_site_A3": 33.11, "by_element": {"Ge": {"coordination": 5.8, "bond_A": 1.946, "bader_charge_e": 2.49}, "Zr": {"coordination": 6.8, "bond_A": 2.145, "bader_charge_e": 2.69}, "Hf": {"coordination": 6.8, "bond_A": 2.135, "bader_charge_e": 2.73}, "O": {"coordination": 3.4, "bond_A": 2.124, "bader_charge_e": -1.34}}}, "r²SCAN": {"a_b_c_A": [5.228, 5.029, 5.074]}, "PBEsol": {"a_b_c_A": [5.212, 5.009, 5.052]}, "LDA": {"a_b_c_A": [5.173, 4.971, 5.01]}, "gap_eV": {"r²SCAN+rVV10": 3.91, "r²SCAN": 3.9, "PBEsol": 3.31, "LDA": 3.35, "HSE06": 5.04}, "last_filled_and_first_empty_levels'_shifts_from_the_polar_phase_eV": {"HSE06": [0.11, -0.33]}}, "tetragonal (P4₂/nmc)": {"search": "PET-MAD relaxed 51 starts, of which 51 kept this phase, and r²SCAN+rVV10 refined 2.", "r²SCAN+rVV10": {"a_b_c_A": [5.202, 5.062, 5.065], "volume_per_cation_site_A3": 33.34, "by_element": {"Ge": {"coordination": 4.0, "bond_A": 1.797, "bader_charge_e": 2.49}, "Zr": {"coordination": 6.5, "bond_A": 2.141, "bader_charge_e": 2.7}, "Hf": {"coordination": 6.6, "bond_A": 2.137, "bader_charge_e": 2.74}, "O": {"coordination": 3.0, "bond_A": 2.1, "bader_charge_e": -1.35}}, "rms_shift_from_the_pure_phase_A": 0.16, "share_of_Hf_and_Zr_with_eight_bonds_of_those_that_vacancies_allow": 1}, "r²SCAN": {"a_b_c_A": [5.232, 5.075, 5.074]}, "PBEsol": {"a_b_c_A": [5.179, 5.052, 5.059]}, "LDA": {"a_b_c_A": [5.099, 5.013, 5.029]}, "gap_eV": {"r²SCAN+rVV10": 4.7, "r²SCAN": 4.72, "PBEsol": 4.13, "LDA": 4.1, "HSE06": 5.86}, "last_filled_and_first_empty_levels'_shifts_from_the_polar_phase_eV": {"HSE06": [-0.09, 0.29]}}, "non-polar orthorhombic (Pbcn)": {"search": "PET-MAD relaxed 51 starts, of which 50 kept this phase, and r²SCAN+rVV10 refined 2.", "not_found": "In r²SCAN+rVV10 it relaxed to a structure nearer to the tetragonal phase. It ended 0.16 Å rms from the pure tetragonal phase, with 0 atoms over 0.7 Å from its sites, and 6% of the way to the antipolar phase. That end lies at -8.6 meV per formula unit from the polar phase."}}, "r²SCAN+rVV10_structure_of_the_polar_phase": {"cell_A": [[10.575, 0.0, 0.0], [0.0, 10.061, 0.0], [0.0, 0.0, 10.121]], "fractional_positions": {"Ge": "0.0305 0.9953 0.0081; 0.2203 0.4967 0.2652", "Zr": "0.0158 0.0087 0.4995; 0.9883 0.2344 0.2413; 0.0199 0.5078 0.0031; 0.0075 0.5033 0.5039; 0.9885 0.7442 0.2560; 0.9850 0.7478 0.7521; 0.2394 0.0087 0.2495; 0.2320 0.0043 0.7565; 0.2662 0.2545 0.0094; 0.2640 0.2402 0.5027; 0.2318 0.5099 0.7454; 0.2707 0.7372 0.0018; 0.5092 0.0112 0.9991; 0.5122 0.0084 0.4976; 0.5155 0.5051 0.4978; 0.4885 0.7419 0.2470; 0.4806 0.7420 0.7427; 0.7350 0.0078 0.2433; 0.7663 0.2398 0.4949; 0.7411 0.5062 0.2479; 0.7370 0.5116 0.7488; 0.7683 0.7520 0.0002; 0.7622 0.7447 0.5005", "Hf": "0.9795 0.2377 0.7522; 0.2613 0.7356 0.4918; 0.4883 0.2510 0.2531; 0.4801 0.2454 0.7503; 0.5223 0.5123 0.9952; 0.7280 0.0108 0.7474; 0.7647 0.2435 0.9956", "O": "0.1424 0.1404 0.1263; 0.1159 0.1427 0.3774; 0.1353 0.1450 0.6328; 0.0865 0.1216 0.8831; 0.0767 0.4045 0.1817; 0.1838 0.4082 0.4234; 0.0674 0.4055 0.6751; 0.1796 0.4046 0.9193; 0.1621 0.6233 0.1363; 0.1090 0.6340 0.3773; 0.1324 0.6460 0.6257; 0.1143 0.6468 0.8817; 0.0695 0.9053 0.1653; 0.1759 0.8992 0.4153; 0.0675 0.9090 0.6734; 0.1797 0.9083 0.9351; 0.3915 0.1224 0.1295; 0.3641 0.1057 0.3775; 0.3847 0.1068 0.6285; 0.3507 0.1189 0.8790; 0.3181 0.3654 0.1858; 0.4337 0.3374 0.4310; 0.3181 0.3453 0.6752; 0.4327 0.3478 0.9285; 0.4107 0.6291 0.1057; 0.3487 0.5996 0.3523; 0.3817 0.6073 0.6123; 0.3647 0.6067 0.8662; 0.3244 0.8513 0.1703; 0.4276 0.8361 0.4265; 0.3117 0.8412 0.6700; 0.4255 0.8520 0.9124; 0.6413 0.1454 0.1223; 0.6137 0.1433 0.3709; 0.6328 0.1461 0.6224; 0.6004 0.1428 0.8735; 0.5727 0.4095 0.1728; 0.6811 0.4052 0.4221; 0.5676 0.4103 0.6777; 0.6856 0.4101 0.9231; 0.6512 0.6408 0.1229; 0.6114 0.6399 0.3731; 0.6340 0.6427 0.6224; 0.6141 0.6493 0.8722; 0.5698 0.9079 0.1707; 0.6788 0.9087 0.4223; 0.5658 0.9076 0.6716; 0.6800 0.9138 0.9259; 0.9014 0.0981 0.1001; 0.8663 0.1054 0.3635; 0.8843 0.1070 0.6169; 0.8393 0.1315 0.8537; 0.8251 0.3380 0.1720; 0.9322 0.3402 0.4192; 0.8212 0.3487 0.6666; 0.9332 0.3485 0.9246; 0.8996 0.6102 0.1294; 0.8605 0.6084 0.3783; 0.8849 0.6118 0.6279; 0.8655 0.6179 0.8784; 0.8199 0.8404 0.1816; 0.9303 0.8427 0.4287; 0.8162 0.8449 0.6791; 0.9351 0.8656 0.9295"}}, "run_times": ["one phase's search with PET-MAD, and its r²SCAN+rVV10 relaxations in our DFT code, 20 runs (96 atoms): 126 to 621 s each on 8 vCPUs (AMD EPYC, Intel Xeon).", "tighter r²SCAN+rVV10 relaxations of the phases in our DFT code, 12 runs (96 atoms): 61 to 261 s each on 8 vCPUs (AMD EPYC, Intel Xeon).", "r²SCAN+rVV10 single points in our DFT code, with a search for lower electronic states and Bader charges (96 atoms): 1,368 s on 8 vCPUs (AMD EPYC).", "the phases, bands and saddle relaxed again in r²SCAN, in our DFT code, with steps from PET-MAD (96 atoms): 1,319 s on 8 vCPUs (AMD EPYC).", "tighter r²SCAN relaxations of the phases in our DFT code (96 atoms): 179 s on 8 vCPUs (AMD EPYC).", "r²SCAN single points in our DFT code, with a search for lower electronic states (96 atoms): 818 s on 8 vCPUs (Intel Xeon).", "the phases, bands and saddle relaxed again in PBEsol, in our DFT code, with steps from PET-MAD (96 atoms): 1,779 s on 8 vCPUs (Intel Xeon).", "tighter PBEsol relaxations of the phases in our DFT code (96 atoms): 199 s on 8 vCPUs (AMD EPYC).", "PBEsol single points in our DFT code, with a search for lower electronic states (96 atoms): 352 s on 8 vCPUs (Intel Xeon).", "the phases, bands and saddle relaxed again in LDA, in our DFT code, with steps from PET-MAD (96 atoms): 1,878 s on 8 vCPUs (AMD EPYC).", "tighter LDA relaxations of the phases in our DFT code (96 atoms): 258 s on 8 vCPUs (AMD EPYC).", "LDA single points in our DFT code, with a search for lower electronic states (96 atoms): 185 s on 8 vCPUs (Intel Xeon).", "HSE06 single points in our DFT code, with a search for lower electronic states, 2 runs (96 atoms): 61 to 83 s each on one H100.", "r²SCAN+rVV10 single points in our DFT code, with a search for lower electronic states, 3 runs (96 atoms): 171 to 538 s each on 8 vCPUs (AMD EPYC, Intel Xeon)."]}